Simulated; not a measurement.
{"formula": "Sc2MnIr5B2", "space_group": "P4/mbm", "property": "magnetic ground state among collinear orders", "method": {"name": "r²SCAN", "program": "dft", "known_error": "On metals of V to Ni other than oxides and halides in our tests, it told rightly whether a magnet has a net moment or is an antiferromagnet in 82 of 96, made strong magnets' net moments 14% too large on average, and gave moments to 13 of 22 that have no magnetic order. Its competing phases and elements may have used any of our builds. Put on one zero, their energies agreed within 0.13 meV per atom in nine of ten, but about one magnetic run in fifty ended in another state."}, "notes": ["The moments are spins alone, and a site's is that within a sphere whose radius is about 0.4 of its atom's shortest bond.", "A label such as Ir2 counts that element's sites, in the structure's order.", "The values with spin–orbit coupling rest on a further run, with no atom moved and the spins started along c. All the others leave it out.", "Plain r²SCAN's moments in the antiferromagnetic metals that we tested were about right where the measured ones are large, but 1 to 2 μB too high where those are about 2 μB or less. Plain r²SCAN also gives moments, small or large, to many metals that have no magnetic order."], "caution": "Some of these results are doubtful; see the notes after them.", "values": {"magnetic_order": "antiferromagnetic", "kind_of_order_is_decided_in_this_method": true, "net_moment_μB_per_formula_unit": 0.0, "site_moments_μB": {"Mn": [3.75, -3.75], "Ir2": [0.1, -0.1]}, "with_spin_orbit": {"sizes_of_spin_moments_μB": {"Mn": 3.75}}, "without_it_on_the_same_k_points": {"sizes_of_spin_moments_μB": {"Mn": 3.75}}, "list_of_orders": [{"order": "the ground state's order (spins opposed in none of the Mn–Mn pairs at 3.02 Å and all at 6.66 Å)", "energy_meV_per_magnetic_atom": -15.9}, {"order": "spins opposed in none of the Mn–Mn pairs at 3.02 Å and half at 6.66 Å", "energy_meV_per_magnetic_atom": -12.6}, {"order": "parallel spins", "energy_meV_per_magnetic_atom": 0}, {"order": "spins opposed in half of the Mn–Mn pairs at 3.02 Å and all at 6.66 Å", "energy_meV_per_magnetic_atom": 61}, {"order": "spins opposed in all of the Mn–Mn pairs at 3.02 Å and all at 6.66 Å", "energy_meV_per_magnetic_atom": 114}]}, "measured": ["Measured: saturation moment per atom 0.12 μB (approximate)."], "structure": {"cell": {"a": 9.395, "c": 3.038}, "sites": [["Sc", "4g", 0.1765, 0.6765, 0], ["Mn", "2a", 0, 0, 0], ["Ir", "2c", 0, 0.5, 0.5], ["Ir", "8j", 0.0702, 0.2179, 0.5], ["B", "4g", 0.3754, 0.8754, 0]], "relaxed_in": "r²SCAN", "starting_structure": "a calculated one from the Materials Project"}, "ground_state": {"method": "r²SCAN", "program": "dft", "energy_above_hull_meV_per_atom": 0}, "notes_on_the_results": {"notes": ["By their coarse meshes of k-points, the list's energies can be several meV off.", "Spins are parallel out to 6.08 Å, and opposed in all of the Mn–Mn pairs at 6.64 Å and in all at 7.30 Å. The spins form alternating (100) layers, 4.7 Å apart.", "This is the lowest state found from seven collinear starts. The list's distances and energies, per Mn, are from rougher runs with fewer k-points, on the structure relaxed from parallel spins. With the two compared states relaxed and with the full k-points, this state lies 19.4 meV per Mn below parallel spins. The list leaves out further states, from +144 up."]}}